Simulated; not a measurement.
{"material": "R-3m Pt₃Te₄(0001) on Pm-3m FeNi₃(110)", "family": "joints between two conductors", "design": {"substrate": "FeNi3", "film": "Pt3Te4", "fit": 1}, "method": "One abrupt interface between two stoichiometric slabs in vacuum, at 0 K, with the film strained to the substrate. Indices are on the axes of each space group's standard setting. Each crystal was relaxed beforehand in r²SCAN+rVV10 in VASP. The learned potential PET-MAD ranked its faces and endings, and with D3 chose the arrangement, and but for magnetic metals and some other magnets set the film's thinning and inner displacements and each slab's far face, which DFT holds as they are. r²SCAN+rVV10 in our DFT code (PAW, 480 eV, dipole correction) relaxed up to 6 Å on each side of the interface, and the same atoms of each slab alone, for up to three pairs of endings. The values are those of the pair with the highest work of separation less the cost of its two cuts, which is the potential's less what the bare slabs gain in DFT.", "check_against_measurements": {"summary": "The works were compared with published values for 30 pairs. The 6 pairs of solid elements, whose values rest on estimated surface energies, were 0.27 J/m² off (root mean square), but the 24 of a metal on a carbide, nitride or boride, mostly measured as liquid drops and then raised by 28% (the median by which the solid metals' calculated surface energies exceed their liquids' measured surface tensions), were 1.3 J/m² too high on average, and their differences hardly beat predicting none (1.15 against 1.26 J/m²). The work functions of 41 faces, nearly all of elements, were 0.31 eV off, and 0.11 eV too low on average. Works between other compounds, and the distance, are unchecked. About a fifth of the library was added after this comparison: most of its magnets, ordered alloys and semimetals, every crystal of over 24 atoms, and those with Pr, Nd or a noble gas.", "properties": {"work of separation": {"bar": "missed, with an error in a change of 1.18 J/m², against a bar of 0.45 and 1.44 for predicting no change", "least_change_taken_as_resolved": "1.45 J/m²"}, "contact potential": {"bar": "missed, with an error in a change of 0.41 eV, against a bar of 0.30 and 0.82 for predicting no change", "least_change_taken_as_resolved": "0.45 eV"}}}, "warnings": ["Nothing tests how far the two crystals would react in time, or whether this interface could be grown. Other faces, endings or oxygen contents can give very different values."], "substrate": {"formula": "FeNi3", "space_group": "Pm-3m", "lattice_lengths_A": [3.505, 3.505, 3.505], "face": "(110)", "cells_in_the_ending": 1, "outer_planes_before_relaxing": "Ni₂, FeNi at 1.2 Å, Ni₂ at 2.5 Å", "on_the_relaxed_bare_face": "each element's outermost atom lies at a depth of 0.0 Å for Ni and 1.1 Å for Fe", "bare_work_function_eV": 4.43}, "film": {"formula": "Pt3Te4", "space_group": "R-3m", "lattice_lengths_A": [3.997, 3.997, 36.232], "face": "(0001)", "cells_in_the_ending": 1, "outer_planes_before_relaxing": "Te, Pt at 1.2 Å, Pt at 2.7 Å", "on_the_relaxed_bare_face": "each element's outermost atom lies at a depth of 0.0 Å for Te and 1.2 Å for Pt", "note": "The lattice lengths are the unstrained crystal's, and the bare levels the strained film's.", "bare_work_function_eV": 4.78}, "fit": "5 cells of Pt₃Te₄(0001) on 4 of FeNi₃(110), with [10-10] along [001], in 69.5 Å² and 115 atoms; the film is strained by +1.2% and −0.8% in the plane and +0.0% along its normal", "values": {"work_of_separation_J_per_m2": 2.29, "shortest_distance_across_A": 2.49, "contact_potential_eV": 0.35}, "standard_errors": {"work_of_separation_J_per_m2": 0.33, "contact_potential_eV": 0.09, "shortest_distance_across_A": 0.01}, "definitions": {"work_of_separation_J_per_m2": "The energy to part the interface into two relaxed slabs, with the film still strained.", "shortest_distance_across_A": "The shortest distance between an atom of the substrate and one of the film.", "contact_potential_eV": "The film's work function less the substrate's, on the bare faces that join.", "standard_errors": "Rough allowances for tied endings, a field in a slab, charge in r²SCAN's bands or a semimetal's gap on the k-mesh. They aren't statistical, and leave out the method's own error."}, "search": ["the learned potential PET-MAD, with D3's dispersion, relaxed 32 placings of 4 pairs of endings, and has a work of separation of 2.51 J/m² for this one", "FeNi₃ ends, before relaxing and in one cell of its face, in Ni₂, FeNi at 1.2 Å, Ni₂ at 2.5 Å", "Pt₃Te₄ ends, before relaxing and in one cell of its face, in Te, Pt at 1.2 Å, Pt at 2.7 Å", "the potential has no spin, and was given Cr in place of Fe", "in the search, ferromagnetic FeNi₃ kept its bulk's structure throughout"], "other_endings": ["in the same DFT with FeNi₃ ending in FeNi, Ni₂ at 1.2 Å, FeNi at 2.5 Å, which ranks 0.36 J/m² behind: contact potential +0.64 eV and work of separation 1.91 J/m², with a bare work function of 4.14 eV for FeNi₃ and Te–Ni nearest across (its joined cell's furthest atom, of Te, moved 0.16 Å)", "in the same DFT with FeNi₃ ending in FeNi, Ni₂ at 1.2 Å, FeNi at 2.5 Å and Pt₃Te₄ ending in Te, Pt at 1.4 Å, Te at 2.8 Å, which ranks 0.64 J/m² behind: contact potential +0.53 eV and work of separation 1.63 J/m², with a bare work function of 4.14 eV for FeNi₃, a bare work function of 4.67 eV for Pt₃Te₄ and Te–Ni nearest across (its joined cell's furthest atom, of Pt, moved 0.21 Å)", "another pair of endings ties with the first, in this ranking or in the potential's alone, so its values could have come first"], "bonding": "shortest distance across 2.49 Å (Te–Ni, the film's atom first); contacts within 1.17 times their covalent radii and 0.7 Å of both atoms' shortest: Te–Ni 24.5 per nm² at 2.49–2.98 Å, Te–Fe 2.9 per nm² at 2.84–2.86 Å, Pt–Ni 2.9 per nm² at 2.95–2.97 Å", "structure": {"cell_A": [[-7.009, 0.0, 0.0], [-3.505, -9.913, 0.0], [0.0, 0.0, 35.84]], "symbols": "Fe Ni Ni Ni Fe Ni Ni Ni Fe Ni Ni Ni Fe Ni Ni Ni Fe Ni Ni Ni Fe Ni Ni Ni Fe Ni Ni Ni Fe Ni Ni Ni Fe Ni Ni Ni Fe Ni Ni Ni Fe Ni Ni Ni Fe Ni Ni Ni Fe Ni Ni Ni Fe Ni Ni Ni Fe Ni Ni Ni Fe Ni Ni Ni Fe Ni Ni Ni Fe Ni Ni Ni Fe Ni Ni Ni Fe Ni Ni Ni Te Pt Te Te Pt Pt Te Te Pt Te Te Pt Pt Te Te Pt Te Te Pt Pt Te Te Pt Te Te Pt Pt Te Te Pt Te Te Pt Pt Te", "substrate_atoms": 80, "positions_from_the_learned_potential_A": [[-7.01, -2.48, 6.8], [-7.01, -0.0, 6.8], [-5.26, -1.24, 8.04], [-5.26, -3.72, 8.04], [-7.01, -4.96, 9.27], [-7.01, -2.48, 9.27], [-5.26, -3.72, 10.51], [-5.26, -1.24, 10.51], [-7.01, -2.48, 11.75], [-7.01, -4.96, 11.75], [-5.26, -1.24, 12.99], [-5.26, -3.72, 12.99], [-7.01, -4.96, 14.23], [-7.01, -2.48, 14.23], [-5.26, -3.72, 15.47], [-5.26, -1.24, 15.47], [-7.01, -2.48, 16.71], [-7.01, -4.96, 16.71], [-5.26, -1.24, 17.95], [-5.26, -3.72, 17.95], [-3.5, -2.48, 6.8], [-3.5, -0.0, 6.8], [-1.75, -1.24, 8.04], [-1.75, -3.72, 8.04], [-3.5, -4.96, 9.27], [-3.5, -2.48, 9.27], [-1.75, -3.72, 10.51], [-1.75, -1.24, 10.51], [-3.5, -2.48, 11.75], [-3.5, -4.96, 11.75], [-1.75, -1.24, 12.99], [-1.75, -3.72, 12.99], [-3.5, -4.96, 14.23], [-3.5, -2.48, 14.23], [-1.75, -3.72, 15.47], [-1.75, -1.24, 15.47], [-3.5, -2.48, 16.71], [-3.5, -4.96, 16.71], [-1.75, -1.24, 17.95], [-1.75, -3.72, 17.95], [-7.01, -7.43, 6.8], [-7.01, -4.96, 6.8], [-5.26, -6.2, 8.04], [-5.26, -8.67, 8.04], [-3.5, 0.0, 9.27], [-7.01, -7.43, 9.27], [-5.26, -8.67, 10.51], [-5.26, -6.2, 10.51], [-7.01, -7.43, 11.75], [-3.5, 0.0, 11.75], [-5.26, -6.2, 12.99], [-5.26, -8.67, 12.99], [-3.5, 0.0, 14.23], [-7.01, -7.43, 14.23], [-5.26, -8.67, 15.47], [-5.26, -6.2, 15.47], [-7.01, -7.43, 16.71], [-3.5, 0.0, 16.71], [-5.26, -6.2, 17.95], [-5.26, -8.67, 17.95], [-3.5, -7.43, 6.8], [-3.5, -4.96, 6.8], [-8.76, -6.2, 8.04], [-8.76, -8.67, 8.04], [0.0, 0.0, 9.27], [-3.5, -7.43, 9.27], [-8.76, -8.67, 10.51], [-8.76, -6.2, 10.51], [-3.5, -7.43, 11.75], [0.0, 0.0, 11.75], [-8.76, -6.2, 12.99], [-8.76, -8.67, 12.99], [0.0, 0.0, 14.23], [-3.5, -7.43, 14.23], [-8.76, -8.67, 15.47], [-8.76, -6.2, 15.47], [-3.5, -7.43, 16.71], [0.0, 0.0, 16.71], [-8.76, -6.2, 17.95], [-8.76, -8.67, 17.95], [-3.61, -5.89, 29.04], [-9.43, -7.87, 27.64], [-4.75, -7.87, 26.26], [-3.53, -5.91, 23.56], [-9.38, -7.9, 22.29], [-8.15, -5.89, 20.94], [-3.52, -5.91, 19.67], [-7.11, -7.87, 29.04], [-5.93, -9.86, 27.64], [-8.25, -9.86, 26.26], [-7.09, -7.88, 23.53], [-5.93, -9.86, 22.28], [-4.7, -7.9, 20.89], [-7.03, -7.79, 19.5], [-3.61, -1.93, 29.04], [-2.42, -3.91, 27.64], [-4.75, -3.91, 26.26], [-3.58, -1.93, 23.54], [-2.34, -3.91, 22.36], [-1.18, -1.91, 20.91], [-3.52, -2.02, 19.53], [-3.61, -9.86, 29.04], [-5.93, -1.93, 27.64], [-1.24, -1.93, 26.26], [-3.61, -9.86, 23.51], [-5.87, -1.91, 22.31], [-8.21, -9.86, 20.78], [-3.55, -9.87, 19.49], [-7.11, -3.91, 29.04], [-5.93, -5.89, 27.64], [-8.25, -5.89, 26.26], [-7.03, -3.9, 23.57], [-5.84, -5.91, 22.35], [-4.64, -3.92, 20.94], [-7.03, -3.9, 19.68]], "relaxed_positions_A": [[-7.01, -2.48, 6.8], [-7.01, 0.0, 6.8], [-5.26, -1.24, 8.04], [-5.26, -3.72, 8.04], [-7.01, -4.96, 9.27], [-7.01, -2.48, 9.27], [-5.26, -3.72, 10.51], [-5.26, -1.24, 10.51], [-7.01, -2.48, 11.75], [-7.01, -4.96, 11.75], [-5.26, -1.24, 12.99], [-5.26, -3.72, 13.0], [-7.0, -4.96, 14.24], [-7.0, -2.48, 14.24], [-5.24, -3.72, 15.49], [-5.26, -1.24, 15.47], [-6.98, -2.5, 16.74], [-7.0, -4.93, 16.7], [-5.27, -1.19, 17.9], [-5.19, -3.74, 17.99], [-3.5, -2.48, 6.8], [-3.5, 0.0, 6.8], [-1.75, -1.24, 8.04], [-1.75, -3.72, 8.04], [-3.5, -4.96, 9.27], [-3.5, -2.48, 9.27], [-1.75, -3.72, 10.51], [-1.75, -1.24, 10.51], [-3.5, -2.48, 11.75], [-3.5, -4.96, 11.75], [-1.75, -1.24, 12.99], [-1.75, -3.72, 12.99], [-3.5, -4.96, 14.25], [-3.5, -2.47, 14.23], [-1.76, -3.72, 15.45], [-1.74, -1.25, 15.47], [-3.51, -2.46, 16.71], [-3.49, -4.98, 16.7], [-1.73, -1.24, 17.93], [-1.78, -3.71, 17.86], [-7.01, -7.43, 6.8], [-7.01, -4.96, 6.8], [-5.26, -6.2, 8.04], [-5.26, -8.67, 8.04], [-3.5, 0.0, 9.27], [-7.01, -7.43, 9.27], [-5.26, -8.67, 10.51], [-5.26, -6.2, 10.51], [-7.01, -7.43, 11.75], [-3.5, 0.0, 11.75], [-5.25, -6.19, 12.99], [-5.25, -8.67, 12.99], [-3.5, 0.0, 14.25], [-7.01, -7.44, 14.23], [-5.25, -8.66, 15.47], [-5.26, -6.19, 15.45], [-7.02, -7.44, 16.7], [-3.48, -0.0, 16.67], [-5.29, -6.2, 17.86], [-5.24, -8.67, 17.91], [-3.5, -7.43, 6.8], [-3.5, -4.96, 6.8], [-8.76, -6.2, 8.04], [-8.76, -8.67, 8.04], [0.0, 0.0, 9.27], [-3.5, -7.43, 9.27], [-8.76, -8.67, 10.51], [-8.76, -6.2, 10.51], [-3.5, -7.43, 11.75], [0.0, 0.0, 11.75], [-8.76, -6.19, 13.0], [-8.76, -8.67, 12.99], [0.0, 0.0, 14.24], [-3.5, -7.43, 14.24], [-8.76, -8.67, 15.47], [-8.75, -6.19, 15.49], [-3.48, -7.42, 16.74], [-0.01, 0.0, 16.68], [-8.69, -6.17, 17.98], [-8.77, -8.72, 17.91], [-3.62, -5.89, 28.99], [-9.44, -7.88, 27.59], [-4.75, -7.88, 26.21], [-3.54, -5.91, 23.55], [-9.4, -7.9, 22.28], [-8.17, -5.89, 20.89], [-3.56, -5.91, 19.63], [-7.12, -7.88, 28.99], [-5.94, -9.86, 27.59], [-8.26, -9.86, 26.21], [-7.1, -7.88, 23.52], [-5.94, -9.86, 22.27], [-4.71, -7.9, 20.85], [-7.05, -7.82, 19.52], [-3.62, -1.93, 28.99], [-2.43, -3.91, 27.59], [-4.75, -3.91, 26.21], [-3.59, -1.93, 23.52], [-2.35, -3.91, 22.35], [-1.2, -1.92, 20.86], [-3.54, -2.0, 19.53], [-3.62, -9.86, 28.99], [-5.94, -1.93, 27.59], [-1.25, -1.93, 26.21], [-3.63, -9.86, 23.5], [-5.88, -1.91, 22.29], [-8.24, -9.86, 20.75], [-3.57, -9.87, 19.47], [-7.12, -3.91, 28.99], [-5.94, -5.89, 27.59], [-8.26, -5.89, 26.21], [-7.04, -3.9, 23.55], [-5.86, -5.9, 22.35], [-4.66, -3.93, 20.89], [-7.06, -3.91, 19.65]], "largest_force_eV_per_A": 0.033}, "run_times": ["structure search with the learned potential PET-MAD and D3 (115 atoms): 176 s on 16 vCPUs (AMD EPYC).", "r²SCAN+rVV10 relaxation of a slab in our DFT code, 7 runs (35 to 115 atoms): 84 to 2,439 s each on 16 vCPUs (AMD EPYC, Intel Xeon).", "r²SCAN+rVV10 single point of a slab in our DFT code, 3 runs (115 atoms): 559 to 1,169 s each on 60 vCPUs (AMD EPYC, Intel Xeon).", "r²SCAN+rVV10 single point of a slab in our DFT code, 4 runs (35 to 80 atoms): 99 to 221 s each on 16 vCPUs (AMD EPYC, Intel Xeon)."]}